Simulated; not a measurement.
{"material": "amorphous Al₀.₆Hf₀.₄O₁.₇ on GaN", "family": "amorphous insulators on GaN and silicon carbide", "design": {"channel": "GaN", "host": "Al", "guest": "Hf", "share": 0.4, "nitrogen": 0}, "what": "one periodic stack of amorphous Al₀.₆Hf₀.₄O₁.₇ and GaN(0001), with two interfaces", "formula": "Al26Ga120Hf17H18N120O82", "method": "Quenched from the melt with the learned potential PET-MAD, and partly relaxed in r²SCAN with the channel's inner planes held. The barriers use this stack's line-up, HSE06 edges for the channel, and dielectric-dependent PBE0 edges for the vibrating glass. The channel is two mirrored halves, whose backs are capped with hydrogen and face each other across a gap.", "check_against_measurements": {"summary": "Barriers for holes were compared with 18 photoemission values from three groups, mostly of simple oxides on GaN. A change of insulator within one group's values was 0.63 eV off, against 1.03 eV for predicting no change, but among the metal oxides alone it was hardly better than predicting no change. Barriers for electrons failed the same check (1.6 eV off, no better than no change), and oxynitrides, the interface's own dipole and the other properties are unchecked.", "properties": {"barrier for holes": {"bar": "missed, with an error in a change of 0.63 eV, where 0.5 was allowed and predicting no change gives 1.03", "least_change_taken_as_resolved": "0.65 eV"}}, "failed": {"barrier for electrons": "an error in a change of 1.63 eV, against a bar of 0.50 and 1.60 for predicting no change"}}, "known_limit": "Against 12 measured cases on GaN and SiC, ten of this method's conduction edges were within about 0.8 eV, as often high as low. MgO's was about 3 eV too low, and that of an oxide of Al and Ti 1.5 eV too high. So a change in the barrier for electrons between insulators was no better than predicting none.", "caveats": ["By our own rule, a cell is partly crystallised if its cations' strongest Bragg peak is over half a perfect crystal's. Glassy ones have 0.15 to 0.4 of it, and some lie between.", "The hybrid's gaps of these glasses can miss those of real films by about 2 eV either way. Silica's is 9.9 eV against a measured 8.9 (Afanas'ev and Stesmans, 2000), and MgO's barriers on GaN are 2.3 eV for holes and 0.1 for electrons, against a measured 1.2 and 2.8 (Supardan and colleagues, 2019)."], "against_photoemission": "This very pair wasn't compared. In the check's Al₂O₃ on GaN, the insulator's conduction edge over the channel's valence edge is 0.13 eV above the median of 3 series of measurements (whose values span 0.8 eV), and the barrier for holes is within 0.1 eV of the median of 2 series of measurements (whose values span 0.8 eV). In the check's Al₀.₆₄Ti₀.₃₆O₁.₆₈ on GaN, the insulator's conduction edge over the channel's valence edge is 1.55 eV above one group's measured value, and the barrier for holes is 0.66 eV above one group's measured value. This design may miss by another amount.", "quench_ps": 13.8, "partly_crystallised": false, "strongest_bragg_peak_of_the_cations": 0.194, "barriers_ev": {"electrons": 2.405, "holes": 1.252}, "r2scan_gap_at_one_k_point_ev": 2.314, "largest_force_left_ev_angstrom": 0.102, "structure_from_learned_potential": {"lattice_angstrom": [[9.567, 5.524, 0.0], [-9.567, 5.524, 0.0], [0.0, 0.0, 44.29]], "sites_fractional": [["Ga", 0.9919, 0.5023, 0.6361], ["Ga", 0.1805, 0.845, 0.6365], ["Ga", 0.9995, 0.0014, 0.6309], ["Ga", 0.171, 0.3344, 0.6336], ["Ga", 0.3244, 0.6613, 0.6338], ["Ga", 0.336, 0.1701, 0.6312], ["Ga", 0.502, 0.5035, 0.6324], ["Ga", 0.6602, 0.8285, 0.6316], ["Ga", 0.5057, 0.9954, 0.6294], ["Ga", 0.6621, 0.3287, 0.6332], ["Ga", 0.8338, 0.6705, 0.6335], ["Ga", 0.8364, 0.1692, 0.6341], ["N", 0.1598, 0.668, 0.6208], ["N", 0.3411, 0.0058, 0.6179], ["N", 0.1673, 0.1676, 0.6182], ["N", 0.332, 0.4997, 0.619], ["N", 0.4925, 0.824, 0.6169], ["N", 0.5019, 0.3368, 0.618], ["N", 0.6681, 0.6671, 0.6178], ["N", 0.8292, 0.9996, 0.6191], ["N", 0.672, 0.1668, 0.618], ["N", 0.827, 0.4999, 0.6193], ["N", 0.0073, 0.8364, 0.6202], ["N", 0.0039, 0.3384, 0.6207], ["Ga", 0.1653, 0.6668, 0.576], ["Ga", 0.3333, 0.9999, 0.5743], ["Ga", 0.1671, 0.1675, 0.5742], ["Ga", 0.3333, 0.5003, 0.5749], ["Ga", 0.4987, 0.8312, 0.5738], ["Ga", 0.5009, 0.334, 0.5744], ["Ga", 0.6672, 0.6663, 0.5743], ["Ga", 0.832, 0.0002, 0.5746], ["Ga", 0.6678, 0.1671, 0.5743], ["Ga", 0.8326, 0.5, 0.5753], ["Ga", 0.0017, 0.8333, 0.5754], ["Ga", 0.0005, 0.3346, 0.5757], ["N", 0.0, 0.5, 0.5604], ["N", 0.1667, 0.8333, 0.5604], ["N", 0.0, 0.0, 0.5604], ["N", 0.1667, 0.3333, 0.5604], ["N", 0.3333, 0.6667, 0.5604], ["N", 0.3333, 0.1667, 0.5604], ["N", 0.5, 0.5, 0.5604], ["N", 0.6667, 0.8333, 0.5604], ["N", 0.5, 0.0, 0.5604], ["N", 0.6667, 0.3333, 0.5604], ["N", 0.8333, 0.6667, 0.5604], ["N", 0.8333, 0.1667, 0.5604], ["Ga", 0.0, 0.5, 0.5162], ["Ga", 0.1667, 0.8333, 0.5162], ["Ga", 0.0, 0.0, 0.5162], ["Ga", 0.1667, 0.3333, 0.5162], ["Ga", 0.3333, 0.6667, 0.5162], ["Ga", 0.3333, 0.1667, 0.5162], ["Ga", 0.5, 0.5, 0.5162], ["Ga", 0.6667, 0.8333, 0.5162], ["Ga", 0.5, 0.0, 0.5162], ["Ga", 0.6667, 0.3333, 0.5162], ["Ga", 0.8333, 0.6667, 0.5162], ["Ga", 0.8333, 0.1667, 0.5162], ["N", 0.1667, 0.6667, 0.5018], ["N", 0.3333, 1.0, 0.5018], ["N", 0.1667, 0.1667, 0.5018], ["N", 0.3333, 0.5, 0.5018], ["N", 0.5, 0.8333, 0.5018], ["N", 0.5, 0.3333, 0.5018], ["N", 0.6667, 0.6667, 0.5018], ["N", 0.8333, 1.0, 0.5018], ["N", 0.6667, 0.1667, 0.5018], ["N", 0.8333, 0.5, 0.5018], ["N", 0.0, 0.8333, 0.5018], ["N", 1.0, 0.3333, 0.5018], ["Ga", 0.1667, 0.6667, 0.4576], ["Ga", 0.3333, 1.0, 0.4576], ["Ga", 0.1667, 0.1667, 0.4576], ["Ga", 0.3333, 0.5, 0.4576], ["Ga", 0.5, 0.8333, 0.4576], ["Ga", 0.5, 0.3333, 0.4576], ["Ga", 0.6667, 0.6667, 0.4576], ["Ga", 0.8333, 1.0, 0.4576], ["Ga", 0.6667, 0.1667, 0.4576], ["Ga", 0.8333, 0.5, 0.4576], ["Ga", 0.0, 0.8333, 0.4576], ["Ga", 1.0, 0.3333, 0.4576], ["N", 0.0, 0.5, 0.4431], ["N", 0.1667, 0.8333, 0.4431], ["N", 0.0, 0.0, 0.4431], ["N", 0.1667, 0.3333, 0.4431], ["N", 0.3333, 0.6667, 0.4431], ["N", 0.3333, 0.1667, 0.4431], ["N", 0.5, 0.5, 0.4431], ["N", 0.6667, 0.8333, 0.4431], ["N", 0.5, 0.0, 0.4431], ["N", 0.6667, 0.3333, 0.4431], ["N", 0.8333, 0.6667, 0.4431], ["N", 0.8333, 0.1667, 0.4431], ["Ga", 0.0, 0.5, 0.3989], ["Ga", 0.1667, 0.8333, 0.3989], ["Ga", 0.0, 0.0, 0.3989], ["Ga", 0.1667, 0.3333, 0.3989], ["Ga", 0.3333, 0.6667, 0.3989], ["Ga", 0.3333, 0.1667, 0.3989], ["Ga", 0.5, 0.5, 0.3989], ["Ga", 0.6667, 0.8333, 0.3989], ["Ga", 0.5, 0.0, 0.3989], ["Ga", 0.6667, 0.3333, 0.3989], ["Ga", 0.8333, 0.6667, 0.3989], ["Ga", 0.8333, 0.1667, 0.3989], ["N", 0.1667, 0.6667, 0.3845], ["N", 0.3333, 1.0, 0.3845], ["N", 0.1667, 0.1667, 0.3845], ["N", 0.3333, 0.5, 0.3845], ["N", 0.5, 0.8333, 0.3845], ["N", 0.5, 0.3333, 0.3845], ["N", 0.6667, 0.6667, 0.3845], ["N", 0.8333, 1.0, 0.3845], ["N", 0.6667, 0.1667, 0.3845], ["N", 0.8333, 0.5, 0.3845], ["N", 0.0, 0.8333, 0.3845], ["N", 1.0, 0.3333, 0.3845], ["H", 0.3333, 1.0, 0.3615], ["H", 0.1667, 0.1667, 0.3615], ["H", 0.3333, 0.5, 0.3615], ["H", 0.5, 0.8333, 0.3615], ["H", 0.6667, 0.6667, 0.3615], ["H", 0.6667, 0.1667, 0.3615], ["H", 0.8333, 0.5, 0.3615], ["H", 0.0, 0.8333, 0.3615], ["H", 1.0, 0.3333, 0.3615], ["Ga", 0.9923, 0.4888, 0.9998], ["Ga", 0.1636, 0.8272, 0.9998], ["Ga", 0.9968, 0.994, 0.0022], ["Ga", 0.1683, 0.3282, 1.0], ["Ga", 0.3266, 0.6568, 0.9983], ["Ga", 0.3298, 0.1551, 0.0012], ["Ga", 0.4966, 0.4922, 0.9982], ["Ga", 0.6637, 0.8243, 0.0016], ["Ga", 0.4943, 0.9893, 0.0017], ["Ga", 0.6657, 0.323, 0.0024], ["Ga", 0.8272, 0.6568, 0.9983], ["Ga", 0.8263, 0.1564, 0.0016], ["N", 0.1598, 0.6575, 0.0137], ["N", 0.3281, 0.99, 0.0163], ["N", 0.1657, 0.1612, 0.0146], ["N", 0.3337, 0.4966, 0.0143], ["N", 0.4946, 0.8221, 0.014], ["N", 0.4966, 0.3259, 0.0137], ["N", 0.6635, 0.6566, 0.0144], ["N", 0.8301, 0.9924, 0.0156], ["N", 0.6609, 0.1537, 0.0169], ["N", 0.8302, 0.4942, 0.0145], ["N", 0.9945, 0.824, 0.0135], ["N", 0.9976, 0.3249, 0.0141], ["Ga", 0.1663, 0.6658, 0.0581], ["Ga", 0.3328, 0.9989, 0.0594], ["Ga", 0.1668, 0.1666, 0.0588], ["Ga", 0.3341, 0.5003, 0.0582], ["Ga", 0.499, 0.8316, 0.0585], ["Ga", 0.4994, 0.3329, 0.0583], ["Ga", 0.6663, 0.6647, 0.0584], ["Ga", 0.8329, 0.9992, 0.0592], ["Ga", 0.666, 0.1647, 0.0598], ["Ga", 0.8334, 0.5, 0.0586], ["Ga", 0.9992, 0.8313, 0.0583], ["Ga", 0.0, 0.3328, 0.0584], ["N", 0.0, 0.5, 0.0731], ["N", 0.1667, 0.8333, 0.0731], ["N", 0.0, 0.0, 0.0731], ["N", 0.1667, 0.3333, 0.0731], ["N", 0.3333, 0.6667, 0.0731], ["N", 0.3333, 0.1667, 0.0731], ["N", 0.5, 0.5, 0.0731], ["N", 0.6667, 0.8333, 0.0731], ["N", 0.5, 0.0, 0.0731], ["N", 0.6667, 0.3333, 0.0731], ["N", 0.8333, 0.6667, 0.0731], ["N", 0.8333, 0.1667, 0.0731], ["Ga", 0.0, 0.5, 0.1173], ["Ga", 0.1667, 0.8333, 0.1173], ["Ga", 0.0, 0.0, 0.1173], ["Ga", 0.1667, 0.3333, 0.1173], ["Ga", 0.3333, 0.6667, 0.1173], ["Ga", 0.3333, 0.1667, 0.1173], ["Ga", 0.5, 0.5, 0.1173], ["Ga", 0.6667, 0.8333, 0.1173], ["Ga", 0.5, 0.0, 0.1173], ["Ga", 0.6667, 0.3333, 0.1173], ["Ga", 0.8333, 0.6667, 0.1173], ["Ga", 0.8333, 0.1667, 0.1173], ["N", 0.1667, 0.6667, 0.1317], ["N", 0.3333, 1.0, 0.1317], ["N", 0.1667, 0.1667, 0.1317], ["N", 0.3333, 0.5, 0.1317], ["N", 0.5, 0.8333, 0.1317], ["N", 0.5, 0.3333, 0.1317], ["N", 0.6667, 0.6667, 0.1317], ["N", 0.8333, 1.0, 0.1317], ["N", 0.6667, 0.1667, 0.1317], ["N", 0.8333, 0.5, 0.1317], ["N", 0.0, 0.8333, 0.1317], ["N", 1.0, 0.3333, 0.1317], ["Ga", 0.1667, 0.6667, 0.1759], ["Ga", 0.3333, 1.0, 0.1759], ["Ga", 0.1667, 0.1667, 0.1759], ["Ga", 0.3333, 0.5, 0.1759], ["Ga", 0.5, 0.8333, 0.1759], ["Ga", 0.5, 0.3333, 0.1759], ["Ga", 0.6667, 0.6667, 0.1759], ["Ga", 0.8333, 1.0, 0.1759], ["Ga", 0.6667, 0.1667, 0.1759], ["Ga", 0.8333, 0.5, 0.1759], ["Ga", 0.0, 0.8333, 0.1759], ["Ga", 1.0, 0.3333, 0.1759], ["N", 0.0, 0.5, 0.1904], ["N", 0.1667, 0.8333, 0.1904], ["N", 0.0, 0.0, 0.1904], ["N", 0.1667, 0.3333, 0.1904], ["N", 0.3333, 0.6667, 0.1904], ["N", 0.3333, 0.1667, 0.1904], ["N", 0.5, 0.5, 0.1904], ["N", 0.6667, 0.8333, 0.1904], ["N", 0.5, 0.0, 0.1904], ["N", 0.6667, 0.3333, 0.1904], ["N", 0.8333, 0.6667, 0.1904], ["N", 0.8333, 0.1667, 0.1904], ["Ga", 0.0, 0.5, 0.2346], ["Ga", 0.1667, 0.8333, 0.2346], ["Ga", 0.0, 0.0, 0.2346], ["Ga", 0.1667, 0.3333, 0.2346], ["Ga", 0.3333, 0.6667, 0.2346], ["Ga", 0.3333, 0.1667, 0.2346], ["Ga", 0.5, 0.5, 0.2346], ["Ga", 0.6667, 0.8333, 0.2346], ["Ga", 0.5, 0.0, 0.2346], ["Ga", 0.6667, 0.3333, 0.2346], ["Ga", 0.8333, 0.6667, 0.2346], ["Ga", 0.8333, 0.1667, 0.2346], ["N", 0.1667, 0.6667, 0.249], ["N", 0.3333, 1.0, 0.249], ["N", 0.1667, 0.1667, 0.249], ["N", 0.3333, 0.5, 0.249], ["N", 0.5, 0.8333, 0.249], ["N", 0.5, 0.3333, 0.249], ["N", 0.6667, 0.6667, 0.249], ["N", 0.8333, 1.0, 0.249], ["N", 0.6667, 0.1667, 0.249], ["N", 0.8333, 0.5, 0.249], ["N", 0.0, 0.8333, 0.249], ["N", 1.0, 0.3333, 0.249], ["H", 0.3333, 1.0, 0.272], ["H", 0.1667, 0.1667, 0.272], ["H", 0.3333, 0.5, 0.272], ["H", 0.5, 0.8333, 0.272], ["H", 0.6667, 0.6667, 0.272], ["H", 0.6667, 0.1667, 0.272], ["H", 0.8333, 0.5, 0.272], ["H", 0.0, 0.8333, 0.272], ["H", 1.0, 0.3333, 0.272], ["Hf", 0.8924, 0.6046, 0.7149], ["O", 0.85, 0.8903, 0.7907], ["O", 0.1709, 0.837, 0.9576], ["O", 0.8699, 0.6878, 0.8185], ["Hf", 0.802, 0.9645, 0.7533], ["O", 0.5625, 0.7617, 0.8089], ["O", 0.3516, 0.8616, 0.9035], ["O", 0.6074, 0.1329, 0.9153], ["O", 0.7868, 0.7979, 0.9116], ["O", 0.7969, 0.4028, 0.9112], ["Hf", 0.9217, 0.6092, 0.9215], ["Al", 0.9134, 0.8688, 0.6947], ["O", 0.519, 0.827, 0.8666], ["O", 0.7364, 0.3855, 0.8496], ["Al", 0.3158, 0.8235, 0.9425], ["O", 0.8126, 0.1373, 0.9599], ["Al", 0.4742, 0.8036, 0.6895], ["O", 0.1841, 0.3069, 0.6768], ["Al", 0.807, 0.3157, 0.6917], ["O", 0.6891, 0.8198, 0.9605], ["O", 0.308, 0.2855, 0.7879], ["O", 0.3914, 0.9146, 0.8203], ["O", 0.8543, 0.635, 0.8807], ["Al", 0.0227, 0.252, 0.7551], ["O", 0.1294, 0.4008, 0.7335], ["Al", 0.8155, 0.285, 0.9385], ["O", 0.2788, 0.6622, 0.8363], ["O", 0.5817, 0.5961, 0.7691], ["O", 0.709, 0.1885, 0.8097], ["O", 0.6714, 0.275, 0.9635], ["Al", 0.3573, 0.3395, 0.6909], ["O", 0.3874, 0.8556, 0.7198], ["Al", 0.5281, 0.1011, 0.8205], ["O", 0.6143, 0.7893, 0.6716], ["Hf", 0.6125, 0.2826, 0.8859], ["Al", 0.0293, 0.0112, 0.8044], ["O", 0.4949, 0.0737, 0.7766], ["O", 0.8234, 0.393, 0.7274], ["O", 0.3496, 0.4972, 0.8101], ["Al", 0.6385, 0.7811, 0.8854], ["O", 0.6193, 0.5485, 0.8291], ["O", 0.3647, 0.1984, 0.6729], ["O", 0.1212, 0.7047, 0.7948], ["Al", 0.4554, 0.6254, 0.7832], ["O", 0.2375, 0.192, 0.9082], ["O", 0.8831, 0.6503, 0.7557], ["Hf", 0.1729, 0.6995, 0.8695], ["O", 0.4467, 0.204, 0.8172], ["O", 0.9479, 0.2354, 0.8534], ["O", 0.8276, 0.7065, 0.6742], ["Al", 0.7167, 0.7347, 0.8145], ["O", 0.4817, 0.3637, 0.8735], ["Al", 0.6179, 0.6618, 0.698], ["O", 0.2944, 0.6609, 0.9564], ["O", 0.3109, 0.6422, 0.7695], ["Hf", 0.1518, 0.016, 0.9331], ["O", 0.0573, 0.837, 0.9085], ["Hf", 0.4307, 0.3707, 0.8296], ["Hf", 0.0869, 0.2282, 0.8801], ["Al", 0.2101, 0.8726, 0.8137], ["O", 0.5431, 0.6132, 0.9054], ["O", 0.5108, 0.2944, 0.9235], ["O", 0.3121, 0.0344, 0.7297], ["O", 0.1195, 0.6699, 0.7218], ["Hf", 0.4073, 0.3982, 0.9154], ["O", 0.5757, 0.3321, 0.7646], ["Al", 0.5088, 0.1552, 0.9458], ["O", 0.1018, 0.6093, 0.9102], ["O", 0.5146, 0.5114, 0.9565], ["O", 0.6767, 0.5502, 0.7153], ["O", 0.6436, 0.2692, 0.6736], ["Al", 0.6631, 0.6674, 0.9392], ["O", 0.4676, 0.6646, 0.7168], ["Al", 0.4533, 0.7972, 0.8311], ["O", 0.5207, 0.9724, 0.6706], ["Hf", 0.8903, 0.3482, 0.8303], ["O", 0.8391, 0.1739, 0.7578], ["O", 0.2379, 0.4257, 0.8987], ["O", 0.2488, 0.9087, 0.6753], ["Hf", 0.1368, 0.4574, 0.933], ["O", 0.4874, 0.4982, 0.6739], ["O", 0.6021, 0.1302, 0.7247], ["Al", 0.7713, 0.5576, 0.8461], ["O", 0.8078, 0.6376, 0.955], ["Al", 0.9354, 0.6242, 0.7896], ["O", 0.3325, 0.1237, 0.9597], ["O", 0.0279, 0.8316, 0.7126], ["Al", 0.5063, 0.9733, 0.7471], ["O", 0.3095, 0.6652, 0.6754], ["O", 0.9634, 0.4565, 0.9575], ["O", 0.1352, 0.8385, 0.8506], ["Al", 0.1986, 0.8558, 0.7136], ["O", 0.9929, 0.115, 0.7279], ["O", 0.5487, 0.0994, 0.8617], ["Hf", 0.828, 0.9899, 0.9337], ["O", 0.0032, 0.0052, 0.96], ["O", 0.75, 0.7962, 0.854], ["Al", 0.5351, 0.9729, 0.8908], ["Al", 0.1851, 0.3258, 0.807], ["O", 0.0487, 0.1671, 0.7874], ["O", 0.8749, 0.2049, 0.6776], ["Al", 0.5634, 0.4641, 0.7453], ["Hf", 0.3684, 0.167, 0.7683], ["O", 0.9684, 0.2804, 0.9161], ["O", 0.9844, 0.02, 0.6724], ["O", 0.6736, 0.9454, 0.9056], ["O", 0.2037, 0.3594, 0.9595], ["O", 0.9811, 0.0334, 0.9011], ["Hf", 0.4548, 0.0914, 0.6927], ["O", 0.8612, 0.4405, 0.7907], ["O", 0.078, 0.4051, 0.8002], ["O", 0.2227, 0.2883, 0.8441], ["O", 0.1772, 0.9895, 0.7925], ["O", 0.0256, 0.0136, 0.8435], ["Al", 0.1901, 0.5888, 0.8014], ["Hf", 0.9445, 0.8596, 0.8735], ["Hf", 0.2546, 0.5991, 0.7239], ["O", 0.3973, 0.3334, 0.7288], ["O", 0.4619, 0.9757, 0.9602], ["O", 0.017, 0.5394, 0.8485], ["Hf", 0.7198, 0.2681, 0.7655], ["Al", 0.015, 0.1773, 0.691], ["O", 0.9291, 0.4838, 0.6756], ["O", 0.6089, 0.904, 0.7567], ["O", 0.7725, 0.8363, 0.7183]]}, "structure_after_r2scan": {"lattice_angstrom": [[9.567, 5.524, 0.0], [-9.567, 5.524, 0.0], [0.0, 0.0, 44.29]], "sites_fractional": [["Ga", 0.9944, 0.5059, 0.6359], ["Ga", 0.1828, 0.8486, 0.6367], ["Ga", 0.0014, 0.0045, 0.6309], ["Ga", 0.1726, 0.3379, 0.6336], ["Ga", 0.3267, 0.6653, 0.6342], ["Ga", 0.3376, 0.1731, 0.6314], ["Ga", 0.504, 0.507, 0.6327], ["Ga", 0.6622, 0.832, 0.6317], ["Ga", 0.5077, 0.9992, 0.6295], ["Ga", 0.6644, 0.3329, 0.6331], ["Ga", 0.8367, 0.6742, 0.6336], ["Ga", 0.8377, 0.1726, 0.6342], ["N", 0.1623, 0.6717, 0.6207], ["N", 0.3432, 0.0094, 0.6179], ["N", 0.1692, 0.1708, 0.6183], ["N", 0.3338, 0.5032, 0.619], ["N", 0.4946, 0.8275, 0.617], ["N", 0.5035, 0.34, 0.618], ["N", 0.6702, 0.6705, 0.618], ["N", 0.8311, 0.003, 0.6191], ["N", 0.6741, 0.1706, 0.618], ["N", 0.8291, 0.5035, 0.6192], ["N", 0.0097, 0.8402, 0.6201], ["N", 0.0053, 0.341, 0.6206], ["Ga", 0.1656, 0.6675, 0.5761], ["Ga", 0.3337, 0.0006, 0.5744], ["Ga", 0.1674, 0.1677, 0.5743], ["Ga", 0.3333, 0.5007, 0.575], ["Ga", 0.4987, 0.8316, 0.5739], ["Ga", 0.5012, 0.3346, 0.5745], ["Ga", 0.6672, 0.6667, 0.5745], ["Ga", 0.8322, 0.0006, 0.5748], ["Ga", 0.6683, 0.1677, 0.5743], ["Ga", 0.8327, 0.5006, 0.5753], ["Ga", 0.002, 0.8336, 0.5755], ["Ga", 0.001, 0.335, 0.5757], ["N", 0.0, 0.5, 0.5604], ["N", 0.1667, 0.8333, 0.5604], ["N", 0.0, 0.0, 0.5604], ["N", 0.1667, 0.3333, 0.5604], ["N", 0.3333, 0.6667, 0.5604], ["N", 0.3333, 0.1667, 0.5604], ["N", 0.5, 0.5, 0.5604], ["N", 0.6667, 0.8333, 0.5604], ["N", 0.5, 0.0, 0.5604], ["N", 0.6667, 0.3333, 0.5604], ["N", 0.8333, 0.6667, 0.5604], ["N", 0.8333, 0.1667, 0.5604], ["Ga", 0.0, 0.5, 0.5162], ["Ga", 0.1667, 0.8333, 0.5162], ["Ga", 0.0, 0.0, 0.5162], ["Ga", 0.1667, 0.3333, 0.5162], ["Ga", 0.3333, 0.6667, 0.5162], ["Ga", 0.3333, 0.1667, 0.5162], ["Ga", 0.5, 0.5, 0.5162], ["Ga", 0.6667, 0.8333, 0.5162], ["Ga", 0.5, 0.0, 0.5162], ["Ga", 0.6667, 0.3333, 0.5162], ["Ga", 0.8333, 0.6667, 0.5162], ["Ga", 0.8333, 0.1667, 0.5162], ["N", 0.1667, 0.6667, 0.5018], ["N", 0.3333, 1.0, 0.5018], ["N", 0.1667, 0.1667, 0.5018], ["N", 0.3333, 0.5, 0.5018], ["N", 0.5, 0.8333, 0.5018], ["N", 0.5, 0.3333, 0.5018], ["N", 0.6667, 0.6667, 0.5018], ["N", 0.8333, 1.0, 0.5018], ["N", 0.6667, 0.1667, 0.5018], ["N", 0.8333, 0.5, 0.5018], ["N", 0.0, 0.8333, 0.5018], ["N", 1.0, 0.3333, 0.5018], ["Ga", 0.1667, 0.6667, 0.4576], ["Ga", 0.3333, 1.0, 0.4576], ["Ga", 0.1667, 0.1667, 0.4576], ["Ga", 0.3333, 0.5, 0.4576], ["Ga", 0.5, 0.8333, 0.4576], ["Ga", 0.5, 0.3333, 0.4576], ["Ga", 0.6667, 0.6667, 0.4576], ["Ga", 0.8333, 1.0, 0.4576], ["Ga", 0.6667, 0.1667, 0.4576], ["Ga", 0.8333, 0.5, 0.4576], ["Ga", 0.0, 0.8333, 0.4576], ["Ga", 1.0, 0.3333, 0.4576], ["N", 0.0, 0.5, 0.4431], ["N", 0.1667, 0.8333, 0.4431], ["N", 0.0, 0.0, 0.4431], ["N", 0.1667, 0.3333, 0.4431], ["N", 0.3333, 0.6667, 0.4431], ["N", 0.3333, 0.1667, 0.4431], ["N", 0.5, 0.5, 0.4431], ["N", 0.6667, 0.8333, 0.4431], ["N", 0.5, 0.0, 0.4431], ["N", 0.6667, 0.3333, 0.4431], ["N", 0.8333, 0.6667, 0.4431], ["N", 0.8333, 0.1667, 0.4431], ["Ga", 0.0, 0.5, 0.3989], ["Ga", 0.1667, 0.8333, 0.3989], ["Ga", 0.0, 0.0, 0.3989], ["Ga", 0.1667, 0.3333, 0.3989], ["Ga", 0.3333, 0.6667, 0.3989], ["Ga", 0.3333, 0.1667, 0.3989], ["Ga", 0.5, 0.5, 0.3989], ["Ga", 0.6667, 0.8333, 0.3989], ["Ga", 0.5, 0.0, 0.3989], ["Ga", 0.6667, 0.3333, 0.3989], ["Ga", 0.8333, 0.6667, 0.3989], ["Ga", 0.8333, 0.1667, 0.3989], ["N", 0.1667, 0.6667, 0.3845], ["N", 0.3333, 1.0, 0.3845], ["N", 0.1667, 0.1667, 0.3845], ["N", 0.3333, 0.5, 0.3845], ["N", 0.5, 0.8333, 0.3845], ["N", 0.5, 0.3333, 0.3845], ["N", 0.6667, 0.6667, 0.3845], ["N", 0.8333, 1.0, 0.3845], ["N", 0.6667, 0.1667, 0.3845], ["N", 0.8333, 0.5, 0.3845], ["N", 0.0, 0.8333, 0.3845], ["N", 1.0, 0.3333, 0.3845], ["H", 0.3333, 1.0, 0.3615], ["H", 0.1667, 0.1667, 0.3615], ["H", 0.3333, 0.5, 0.3615], ["H", 0.5, 0.8333, 0.3615], ["H", 0.6667, 0.6667, 0.3615], ["H", 0.6667, 0.1667, 0.3615], ["H", 0.8333, 0.5, 0.3615], ["H", 0.0, 0.8333, 0.3615], ["H", 1.0, 0.3333, 0.3615], ["Ga", 0.9944, 0.4934, 0.9996], ["Ga", 0.1654, 0.8316, 0.9998], ["Ga", 0.9992, 0.9989, 0.0021], ["Ga", 0.1691, 0.3332, 0.0003], ["Ga", 0.3287, 0.6616, 0.998], ["Ga", 0.3318, 0.1601, 0.0013], ["Ga", 0.4992, 0.4981, 0.9977], ["Ga", 0.6666, 0.8303, 0.0014], ["Ga", 0.4965, 0.9947, 0.0014], ["Ga", 0.6676, 0.3284, 0.0028], ["Ga", 0.8295, 0.6618, 0.9983], ["Ga", 0.8282, 0.1615, 0.0021], ["N", 0.1619, 0.6617, 0.0137], ["N", 0.3301, 0.9946, 0.0162], ["N", 0.1678, 0.1659, 0.0148], ["N", 0.3363, 0.5015, 0.0142], ["N", 0.4968, 0.8271, 0.0138], ["N", 0.4985, 0.3314, 0.0137], ["N", 0.6657, 0.6619, 0.0143], ["N", 0.8328, 0.9973, 0.0157], ["N", 0.6622, 0.1584, 0.0169], ["N", 0.8324, 0.4992, 0.0145], ["N", 0.9965, 0.8287, 0.0136], ["N", 0.9987, 0.3297, 0.0145], ["Ga", 0.1663, 0.6661, 0.058], ["Ga", 0.3329, 0.9992, 0.0593], ["Ga", 0.1672, 0.1672, 0.0588], ["Ga", 0.3346, 0.5012, 0.058], ["Ga", 0.4991, 0.8321, 0.0582], ["Ga", 0.4995, 0.3338, 0.0582], ["Ga", 0.6665, 0.6653, 0.0582], ["Ga", 0.8332, 0.9998, 0.0592], ["Ga", 0.6658, 0.1651, 0.0598], ["Ga", 0.8339, 0.5008, 0.0586], ["Ga", 0.9994, 0.8319, 0.0582], ["Ga", 0.0002, 0.3333, 0.0585], ["N", 0.0, 0.5, 0.0731], ["N", 0.1667, 0.8333, 0.0731], ["N", 0.0, 0.0, 0.0731], ["N", 0.1667, 0.3333, 0.0731], ["N", 0.3333, 0.6667, 0.0731], ["N", 0.3333, 0.1667, 0.0731], ["N", 0.5, 0.5, 0.0731], ["N", 0.6667, 0.8333, 0.0731], ["N", 0.5, 0.0, 0.0731], ["N", 0.6667, 0.3333, 0.0731], ["N", 0.8333, 0.6667, 0.0731], ["N", 0.8333, 0.1667, 0.0731], ["Ga", 0.0, 0.5, 0.1173], ["Ga", 0.1667, 0.8333, 0.1173], ["Ga", 0.0, 0.0, 0.1173], ["Ga", 0.1667, 0.3333, 0.1173], ["Ga", 0.3333, 0.6667, 0.1173], ["Ga", 0.3333, 0.1667, 0.1173], ["Ga", 0.5, 0.5, 0.1173], ["Ga", 0.6667, 0.8333, 0.1173], ["Ga", 0.5, 0.0, 0.1173], ["Ga", 0.6667, 0.3333, 0.1173], ["Ga", 0.8333, 0.6667, 0.1173], ["Ga", 0.8333, 0.1667, 0.1173], ["N", 0.1667, 0.6667, 0.1317], ["N", 0.3333, 1.0, 0.1317], ["N", 0.1667, 0.1667, 0.1317], ["N", 0.3333, 0.5, 0.1317], ["N", 0.5, 0.8333, 0.1317], ["N", 0.5, 0.3333, 0.1317], ["N", 0.6667, 0.6667, 0.1317], ["N", 0.8333, 1.0, 0.1317], ["N", 0.6667, 0.1667, 0.1317], ["N", 0.8333, 0.5, 0.1317], ["N", 0.0, 0.8333, 0.1317], ["N", 1.0, 0.3333, 0.1317], ["Ga", 0.1667, 0.6667, 0.1759], ["Ga", 0.3333, 1.0, 0.1759], ["Ga", 0.1667, 0.1667, 0.1759], ["Ga", 0.3333, 0.5, 0.1759], ["Ga", 0.5, 0.8333, 0.1759], ["Ga", 0.5, 0.3333, 0.1759], ["Ga", 0.6667, 0.6667, 0.1759], ["Ga", 0.8333, 1.0, 0.1759], ["Ga", 0.6667, 0.1667, 0.1759], ["Ga", 0.8333, 0.5, 0.1759], ["Ga", 0.0, 0.8333, 0.1759], ["Ga", 1.0, 0.3333, 0.1759], ["N", 0.0, 0.5, 0.1904], ["N", 0.1667, 0.8333, 0.1904], ["N", 0.0, 0.0, 0.1904], ["N", 0.1667, 0.3333, 0.1904], ["N", 0.3333, 0.6667, 0.1904], ["N", 0.3333, 0.1667, 0.1904], ["N", 0.5, 0.5, 0.1904], ["N", 0.6667, 0.8333, 0.1904], ["N", 0.5, 0.0, 0.1904], ["N", 0.6667, 0.3333, 0.1904], ["N", 0.8333, 0.6667, 0.1904], ["N", 0.8333, 0.1667, 0.1904], ["Ga", 0.0, 0.5, 0.2346], ["Ga", 0.1667, 0.8333, 0.2346], ["Ga", 0.0, 0.0, 0.2346], ["Ga", 0.1667, 0.3333, 0.2346], ["Ga", 0.3333, 0.6667, 0.2346], ["Ga", 0.3333, 0.1667, 0.2346], ["Ga", 0.5, 0.5, 0.2346], ["Ga", 0.6667, 0.8333, 0.2346], ["Ga", 0.5, 0.0, 0.2346], ["Ga", 0.6667, 0.3333, 0.2346], ["Ga", 0.8333, 0.6667, 0.2346], ["Ga", 0.8333, 0.1667, 0.2346], ["N", 0.1667, 0.6667, 0.249], ["N", 0.3333, 1.0, 0.249], ["N", 0.1667, 0.1667, 0.249], ["N", 0.3333, 0.5, 0.249], ["N", 0.5, 0.8333, 0.249], ["N", 0.5, 0.3333, 0.249], ["N", 0.6667, 0.6667, 0.249], ["N", 0.8333, 1.0, 0.249], ["N", 0.6667, 0.1667, 0.249], ["N", 0.8333, 0.5, 0.249], ["N", 0.0, 0.8333, 0.249], ["N", 1.0, 0.3333, 0.249], ["H", 0.3333, 1.0, 0.272], ["H", 0.1667, 0.1667, 0.272], ["H", 0.3333, 0.5, 0.272], ["H", 0.5, 0.8333, 0.272], ["H", 0.6667, 0.6667, 0.272], ["H", 0.6667, 0.1667, 0.272], ["H", 0.8333, 0.5, 0.272], ["H", 0.0, 0.8333, 0.272], ["H", 1.0, 0.3333, 0.272], ["Hf", 0.8972, 0.6148, 0.7152], ["O", 0.8603, 0.9104, 0.7917], ["O", 0.1731, 0.8431, 0.9578], ["O", 0.8813, 0.7067, 0.8191], ["Hf", 0.8075, 0.9749, 0.7533], ["O", 0.5732, 0.7807, 0.8091], ["O", 0.36, 0.8766, 0.9037], ["O", 0.6193, 0.1484, 0.9158], ["O", 0.7964, 0.8132, 0.9119], ["O", 0.8032, 0.4154, 0.9112], ["Hf", 0.9288, 0.6211, 0.9216], ["Al", 0.9181, 0.877, 0.6949], ["O", 0.5287, 0.843, 0.8669], ["O", 0.7444, 0.4022, 0.8495], ["Al", 0.3186, 0.8309, 0.9423], ["O", 0.8126, 0.1449, 0.9607], ["Al", 0.479, 0.8133, 0.6897], ["O", 0.1868, 0.313, 0.6767], ["Al", 0.8114, 0.3245, 0.6919], ["O", 0.6976, 0.8328, 0.9606], ["O", 0.3209, 0.3066, 0.7871], ["O", 0.4005, 0.9325, 0.8205], ["O", 0.8594, 0.6496, 0.8811], ["Al", 0.0297, 0.2614, 0.7546], ["O", 0.1395, 0.414, 0.7348], ["Al", 0.8134, 0.2905, 0.9383], ["O", 0.2874, 0.682, 0.8369], ["O", 0.5823, 0.6053, 0.768], ["O", 0.7192, 0.206, 0.8102], ["O", 0.6728, 0.2852, 0.9636], ["Al", 0.3603, 0.3462, 0.6908], ["O", 0.394, 0.8684, 0.7197], ["Al", 0.5379, 0.1182, 0.8207], ["O", 0.6188, 0.7976, 0.6718], ["Hf", 0.6214, 0.2976, 0.8856], ["Al", 0.0402, 0.0327, 0.8053], ["O", 0.5051, 0.089, 0.7766], ["O", 0.8316, 0.4049, 0.7274], ["O", 0.362, 0.5177, 0.8106], ["Al", 0.6492, 0.7987, 0.8858], ["O", 0.6312, 0.5712, 0.8292], ["O", 0.3679, 0.2052, 0.6729], ["O", 0.1295, 0.7232, 0.7951], ["Al", 0.4659, 0.6442, 0.7834], ["O", 0.2478, 0.2034, 0.9072], ["O", 0.8877, 0.6631, 0.7557], ["Hf", 0.1803, 0.7175, 0.8702], ["O", 0.4567, 0.2212, 0.8169], ["O", 0.9585, 0.254, 0.8537], ["O", 0.8366, 0.7156, 0.6741], ["Al", 0.729, 0.7579, 0.8159], ["O", 0.4957, 0.3848, 0.873], ["Al", 0.6207, 0.6717, 0.6988], ["O", 0.2976, 0.6684, 0.9563], ["O", 0.3207, 0.6613, 0.7699], ["Hf", 0.1583, 0.029, 0.9325], ["O", 0.0674, 0.8487, 0.9082], ["Hf", 0.4438, 0.3912, 0.8289], ["Hf", 0.0959, 0.2344, 0.8781], ["Al", 0.2193, 0.891, 0.814], ["O", 0.5517, 0.6299, 0.9052], ["O", 0.5132, 0.3015, 0.9228], ["O", 0.3179, 0.0444, 0.7301], ["O", 0.1252, 0.6807, 0.7222], ["Hf", 0.4164, 0.4119, 0.9139], ["O", 0.585, 0.3459, 0.7643], ["Al", 0.5126, 0.1649, 0.9455], ["O", 0.1086, 0.6206, 0.9105], ["O", 0.5204, 0.5226, 0.9561], ["O", 0.6806, 0.5599, 0.715], ["O", 0.6484, 0.278, 0.6736], ["Al", 0.6704, 0.6812, 0.939], ["O", 0.4723, 0.6758, 0.717], ["Al", 0.4628, 0.8152, 0.8315], ["O", 0.5241, 0.9804, 0.6706], ["Hf", 0.9027, 0.3677, 0.8305], ["O", 0.8467, 0.1853, 0.7579], ["O", 0.2412, 0.4321, 0.8988], ["O", 0.2516, 0.9154, 0.6752], ["Hf", 0.135, 0.4605, 0.9323], ["O", 0.4895, 0.5056, 0.6741], ["O", 0.6091, 0.1425, 0.7245], ["Al", 0.7804, 0.5744, 0.8462], ["O", 0.8137, 0.6482, 0.9552], ["Al", 0.9434, 0.6412, 0.7897], ["O", 0.3362, 0.1332, 0.9597], ["O", 0.0336, 0.8433, 0.7132], ["Al", 0.5131, 0.9867, 0.7471], ["O", 0.3142, 0.6747, 0.6755], ["O", 0.9651, 0.4631, 0.9576], ["O", 0.1433, 0.8566, 0.8507], ["Al", 0.2029, 0.866, 0.7138], ["O", 0.9987, 0.1243, 0.7278], ["O", 0.558, 0.1144, 0.8619], ["Hf", 0.8387, 0.007, 0.9337], ["O", 0.0098, 0.0154, 0.9601], ["O", 0.7629, 0.8193, 0.8545], ["Al", 0.5449, 0.988, 0.8911], ["Al", 0.1989, 0.3481, 0.8066], ["O", 0.0618, 0.1881, 0.7878], ["O", 0.8775, 0.2113, 0.6777], ["Al", 0.5669, 0.4735, 0.745], ["Hf", 0.3765, 0.1821, 0.7685], ["O", 0.9661, 0.281, 0.9169], ["O", 0.9872, 0.027, 0.6722], ["O", 0.6829, 0.9612, 0.9059], ["O", 0.1972, 0.3644, 0.96], ["O", 0.9927, 0.0452, 0.9016], ["Hf", 0.46, 0.1004, 0.6929], ["O", 0.8718, 0.4576, 0.7905], ["O", 0.0903, 0.4268, 0.8021], ["O", 0.2363, 0.3062, 0.8434], ["O", 0.1854, 0.0082, 0.7932], ["O", 0.0378, 0.0381, 0.8446], ["Al", 0.2005, 0.6095, 0.8019], ["Hf", 0.9557, 0.8743, 0.8734], ["Hf", 0.2611, 0.6117, 0.7246], ["O", 0.4026, 0.3402, 0.7284], ["O", 0.4643, 0.9848, 0.9599], ["O", 0.0237, 0.5578, 0.8496], ["Hf", 0.7291, 0.2825, 0.7659], ["Al", 0.0177, 0.1835, 0.6907], ["O", 0.9349, 0.4908, 0.6754], ["O", 0.6155, 0.9164, 0.7562], ["O", 0.7777, 0.8459, 0.7183]]}, "definitions": "The barrier for holes is the channel's valence edge less the insulator's, and that for electrons is the insulator's conduction edge less the channel's. By our own rule, the glass's valence edge passes over one filled level for every 20 anions, which in oxides usually puts it 0.2 to 0.7 eV under the highest, and with nitrogen can put it further. Its conduction edge passes over up to as many empty levels that are spread over fewer than ten atoms.", "run_times": ["r²SCAN and HSE06 on the channel's crystal (4 atoms): 11 s on 16 vCPUs (Intel Xeon).", "melt, quench and vibrations of the glass with PET-MAD, 6 runs (108 atoms): 1,012 to 2,528 s each on 4 vCPUs (AMD EPYC, Intel Xeon).", "r²SCAN relaxation of the glass in the DFT code, 6 runs (108 atoms): 90 to 277 s each on 16 vCPUs (AMD EPYC, Intel Xeon).", "levels of the glass in the DFT code, once with HSE06 and twice with dielectric-dependent PBE0, 6 runs (108 atoms): 257 to 540 s each on 16 vCPUs (AMD EPYC, Intel Xeon).", "melt and quench of the insulator on the channel with PET-MAD, 10 runs (293 atoms): 744 to 1,775 s each on 16 vCPUs (AMD EPYC, Intel Xeon).", "r²SCAN relaxation of the stack in the DFT code, 10 runs (383 atoms): 344 to 1,208 s each on 16 vCPUs (AMD EPYC, Intel Xeon)."]}